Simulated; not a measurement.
{"formula": "Rb6SnBr8", "space_group": "R-3", "property": "Mössbauer parameters", "of": {"nucleus": "119Sn"}, "method": {"name": "r²SCAN+rVV10", "program": "dft", "known_error": "In our tests its isomer shifts missed 27 measured ones by 0.12 mm/s on average, and its splittings were typically a quarter off, and too large for tin(II)."}, "notes": ["The parameters are for atoms at rest. Velocities are for the γ ray of 23.87 keV. The splitting has the sign of eQVzz, for the excited level's tabulated quadrupole moment Q of −132 mb (Stone, IAEA, INDC(NDS)-0833, 2021).", "The isomer shift is against CaSnO₃ or SnO₂, from the density at the nucleus by a straight line that is fitted to the measured shifts of 27 sites. How well it ranks similar crystals hasn't been tested.", "Spin–orbit coupling is left out, which can move the gradients at and beside Sn. In our tests it moved some heavy elements' by next to nothing, and Bi's in Bi₂Se₃ by over half.", "The remaining notes are on the crystal's structure and ground state.", "The gap of a halide in r²SCAN+rVV10 is typically 25 to 35% too narrow, by our tests.", "With spin–orbit coupling a gap in r²SCAN+rVV10 is usually too narrow, so it needn't be nearer the real one than the gap without."], "structure": {"cell": {"a": 9.936, "c": 19.944}, "sites": [["Rb", "18f", 0.0158, 0.4034, 0.9206], ["Sn", "3a", 0, 0, 0], ["Br", "6c", 0, 0, 0.3422], ["Br", "18f", 0.0084, 0.2518, 0.0853]], "relaxed_in": "r²SCAN+rVV10", "starting_structure": "a calculated one from the Alexandria database"}, "values": {"sites": {"Sn": {"isomer_shift_mm_per_s": 4.22, "quadrupole_splitting_mm_per_s": -0.06, "Vzz_1e21_V_per_m2": 0.68, "asymmetry": 0, "Vzz_axis": "along c"}}}, "ground_state": {"method": "r²SCAN+rVV10", "program": "dft", "energy_above_hull_meV_per_atom": 27, "magnetic_order": "none"}, "notes_on_the_results": {"notes": ["By Löwdin's projections, Sn's valence shell holds 1.94 s and 1.47 p electrons, of which the p orbital along the axis of Vzz holds 0.48 electrons, and the two across it 0.50 each on average. These counts move charge from anions to cations, so they compare only between sites with like neighbours, and to about 0.03 electron. In our tests an imbalance of under 0.2 electron followed the gradient poorly. In a few test crystals an s electron was worth about +3.6 mm/s of shift, and a p electron −0.4."]}, "run_times": {"this_property": ["r²SCAN+rVV10 single point with electric field gradients (15 atoms, 80 k-points): 11 s on 16 vCPUs (Intel Xeon).", "r²SCAN+rVV10 single point (15 atoms, 80 k-points): 12 s on 16 vCPUs (Intel Xeon).", "Together these used 6.1 vCPU-minutes."]}}